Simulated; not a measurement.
{"fragment": "MoO2Br2", "formula": "MoO2Br2", "covered_by": "Br*, 6 in the cell, or 5.3 a nm²", "face": "Mo(110)", "about": "Part of a network of reactions for the thermal atomic layer deposition of Mo on itself. The slab was cut from the crystal at rev-vdW-DF2's lattice (a = 3.149 Å), and is 6.7 Å thick, with its lowest 50% of atoms held. In rev-vdW-DF2's tests of this slab with Cl, CO and an adatom, a finer k-mesh than the energies' moved an energy of adsorption by up to 0.03 eV (1.5%), a wider cell (where the site was the same) by 0.02 eV (0.8%), and more held layers by 0.02 eV (0.9%), where the percentages are of those energies' mean size. ", "method": "Plane-wave PAW DFT in our DFT code. rev-vdW-DF2 made the structures and vibrations, from starts that learned potentials proposed, and r²SCAN+rVV10, optB88-vdW and RPBE are single points on those structures. optB88-vdW is close kin to rev-vdW-DF2, so their agreement shows little. RPBE has no dispersion, so it binds large fragments too weakly, to the slab and to each other. A star marks what is adsorbed. Energies are electronic, with no zero-point energy unless they say so. PET-MAD ran with D3 dispersion. The slab is Mo64, with its lowest 32 atoms held, in a cell of 1.12 nm² by 22.5 Å, with a dipole correction. Its k-mesh is 2×2 shifted for structures and 3×3 for energies, which are extrapolated from a Gaussian smearing of 0.2 eV. Each energy had a search for lower electronic states. rev-vdW-DF2's also tested for a magnet, and the other methods have spin only where it found one. In a bond or a structure the slab's atoms are marked (s) and the layer's (l), and z is from the slab's highest atom under the layer alone. Atoms count as bonded within 1.22 times the sum of their covalent radii plus 0.1 Å, and hollows of different stacking aren't told apart. Wavenumbers are with the slab held still, so by the reduced mass the stretch of a bond to one of its atoms is too low, by up to about half where that atom is much the lighter. The layer is held still too, so the stretch of a heavy atom's bond to one of its light atoms can be several times too low. The layer's copies are spectators, and whatever the equation names is added to them. Every structure has that same count, which stay whole on the slab but are arranged anew, and its energy is taken against the layer alone, as its own search arranged it, which needn't be the lowest way. What is added can squeeze the spectators into the rest of a small cell, which can cost more than on a wide face at this coverage. Only a metal atom that is added, bare or in a complex, may bond to spectators, and not if one of its ligands is their like. Any other bond to one counts as another species, and so as another step. Whether such a layer would form, or last at a process's temperature, isn't tested here.", "the_layer_alone_in_rev-vdW-DF2": {"copies_by_their_bonds": {"Br to 3 Mo": 6}}, "known_errors": ["Against 9 binding energies of H, O and small molecules on Ru, Rh and Ir, derived from measurements, the mean absolute error was 0.33 eV (29% of the mean size) in rev-vdW-DF2, 0.49 (43%) in r²SCAN+rVV10, 0.33 (29%) in optB88-vdW and 0.29 (25%) in RPBE. In rev-vdW-DF2, all of them were too strong. RPBE's error is mostly that of NH₃ and two alkanes, which it binds too weakly or not at all. In rev-vdW-DF2, 7 differences between them of over 0.2 eV (0.61 on average) were 25% off, and 100% had the right sign. So rev-vdW-DF2 missed our pass mark (0.2 eV and 25%, with differences under 50% off and 85% right in sign). Trends between faces are barely tested. No measured case had a halogen, a precursor or a large ligand, or was on Mo or a compound.", "In all 26 whole reactions that were checked against tabulated enthalpies (of metal halides, carbonyls and RuO₄), all four methods put the way from the gaseous precursor to the film too far uphill, by a mean 1.6 to 1.9 eV a molecule (47% to 57% of the mean size). Their spread doesn't show this error, and how it's shared among the steps is unknown.", "That check is of clean faces. Among spectators only two values were checked, water's binding among O on Ru and CO's barrier to burning among O on Rh (with 0.44 of a layer, against the measured 0.5), and the mean absolute error was 0.18 eV (20% of the mean size) in rev-vdW-DF2, 0.33 (37%) in r²SCAN+rVV10, 0.18 (21%) in optB88-vdW and 0.27 (30%) in RPBE. These are too few for a pass.", "A lower arrangement may exist. A fragment that is no step's reactant has seldom had such a start.", "Of 161 random states and tops on covered faces, a search twice as long from another seed found one lower by over 0.1 eV for 29 (18%), by 1.12 eV at most, and only a higher one for 25. It found one for 1 of the 2 that had none.", "In 14 random cases with no spin in the narrower cells, VASP's r²SCAN+rVV10 gave the saddles' heights over their two ends within 0.008 eV of this program's on average (1.0% of their mean size), and 0.04 eV at worst."], "search": "The learned potential PET-MAD relaxed 56 starts, and then 32 changes to the lowest. The starts brought the free molecule down onto the layer or into a hole in it, or took its poses from the clean face, so a lower form may lie behind a barrier. Some were set aside, as it broke up (2 starts); it bonded to a spectator (2 starts). Another learned potential relaxed the lowest again. DFT relaxed 5 of the proposed structures.", "reaction": "MoO2Br2(g) → MoO2Br2*", "its_energy_eV": {"covered": {"rev-vdW-DF2": -3.59, "r²SCAN+rVV10": -4.13, "optB88-vdW": -3.52, "signs": "agree"}, "clean": {"rev-vdW-DF2": -5.44, "r²SCAN+rVV10": -6.05, "optB88-vdW": -5.37, "RPBE": -3.3}}, "rise_from_the_clean_face_eV": {"rev-vdW-DF2": 1.85, "r²SCAN+rVV10": 1.91, "optB88-vdW": 1.85, "signs": "agree"}, "entrance": "PET-MAD pressed the molecule through the layer onto the slab and lifted it off in several ways, and DFT relaxed only the highest point of the lowest one or two, with the height of its centre held and springs that keep its bonds from stretching far, which can raise it. A point whose layer then moved by over 0.8 Å is passed over, so the easiest way in may be lower. It lay 3.7 Å from the slab, and at -0.14 eV against the free molecule in rev-vdW-DF2. So no clear barrier over the gas was seen, but the potential may hide one further in.", "in_rev-vdW-DF2": {"bonded": "Mo to 4 Mo; Br to 2 Mo; Br to 1 Mo; O to 3 Mo (×2)", "bonded_on_the_clean_face": "Mo to 4 Mo; Br to 3 Mo; Br to 2 Mo; O to 2 Mo; O to 3 Mo", "bonds_to_the_slab_Å": {"Mo1–Mo(s)": [2.52, 2.54, 2.73, 2.96], "Br2–Mo(s)": [2.86, 2.98], "Br3–Mo(s)": [2.79], "O4–Mo(s)": [2.05, 2.11, 2.25], "O5–Mo(s)": [2.06, 2.1, 2.16]}, "own_bonds_Å": {"Mo1–Br2": 2.61, "Mo1–Br3": 2.56, "Mo1–O4": 2.11, "Mo1–O5": 2.09}, "bader_charge_e": -2.24, "bader_charges_e": {"Mo1": 0.91, "Br2": -0.49, "Br3": -0.48, "O4": -1.09, "O5": -1.09}, "work_function_eV": {"the_layer_alone": 4.43, "with_it": 4.62}, "wavenumbers_cm-1": "62 72 77 87 116 128 196 224 247 332 357 378 466 516 536", "to_the_nearest_spectators_Å": ["O5–Br(l) 3.10", "O5–Br(l) 3.22", "Br2–Br(l) 3.43"], "structure_Å": "Mo1 0.00 0.00 1.83; Br2 0.19 2.50 2.55; Br3 2.31 -0.56 2.78; O4 -2.03 -0.28 1.33; O5 0.21 -2.00 1.26; Mo(s) -1.91 1.41 0.06; Mo(s) -0.99 -1.17 -0.20; Mo(s) 0.83 1.47 -0.04; Mo(s) 1.79 -1.11 0.09; Mo(s) -0.08 3.95 -0.04; Mo(s) -3.67 -1.12 0.04; Mo(s) -0.06 -3.74 0.11; Br(l) 1.65 -4.63 2.03; Br(l) -1.84 -4.35 2.09; Br(l) 1.81 5.51 2.22"}, "doubts": ["Some of these results are doubtful; see the notes after them."], "notes_on_the_results": {"doubts": ["On PET-MAD 97 of 112 starts of MoO2Br2* on the clean face broke up, so it may split as it lands. Its state is only the lowest that stayed whole."]}, "run_times": ["a search for a fragment's layers with the learned potential PET-MAD (78 atoms): 1,186 s on 16 vCPUs (AMD EPYC).", "anneals by molecular dynamics, and relaxations with a learned potential, and not DFT (70 atoms): 137 s on one shared H100.", "relaxations with a learned potential, and not DFT, 2 runs (70 to 75 atoms): 1 to 2 s each on one shared H100.", "rev-vdW-DF2 relaxation of a slab in our DFT code, 10 runs (70 to 75 atoms): 35 to 429 s each on 16 vCPUs (AMD EPYC, Intel Xeon).", "rev-vdW-DF2 single point on a slab in our DFT code, with a search for lower electronic states, 6 runs (70 to 75 atoms): 36 to 420 s each on 16 vCPUs (AMD EPYC, Intel Xeon).", "a search for a fragment's poses with the learned potential PET-MAD (69 atoms): 492 s on 16 vCPUs (AMD EPYC).", "a search for a fragment's poses among spectators with the learned potential PET-MAD (75 atoms): 661 s on 16 vCPUs (AMD EPYC).", "r²SCAN+rVV10 single point on a slab in our DFT code, with a search for lower electronic states, 4 runs (70 to 75 atoms): 92 to 422 s each on 16 vCPUs (AMD EPYC, Intel Xeon).", "optB88-vdW single point on a slab in our DFT code, with a search for lower electronic states, 4 runs (70 to 75 atoms): 28 to 95 s each on 16 vCPUs (AMD EPYC, Intel Xeon).", "RPBE single point on a slab in our DFT code, with a search for lower electronic states, 4 runs (70 to 75 atoms): 28 to 81 s each on 16 vCPUs (AMD EPYC, Intel Xeon).", "rev-vdW-DF2 force constants of an adsorbate by finite differences in our DFT code (75 atoms): 522 s on 16 vCPUs (Intel Xeon).", "rev-vdW-DF2 relaxation with a molecule's height held in our DFT code, with the learned potential PET-MAD choosing the steps, 2 runs (75 atoms): 155 to 220 s each on 16 vCPUs (AMD EPYC)."]}